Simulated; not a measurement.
{"material": "amorphous Al₂₉Ti₂₇Zr₂₅Hf₁₉ oxide", "nominal_atomic_percent": {"Al": 10.16, "Hf": 6.65, "O": 64.97, "Ti": 9.46, "Zr": 8.76}, "how_its_cells_were_made": "The learned potential PET-MAD-S 1.6 cooled 6 melts of about 99 atoms (starting temperature 3600 to 4300 K) at 79 to 95 K/ps, with its pressure corrected to DFT's, to 45% of their starting temperature, and then to 300 K in a few ps. VASP, in r²SCAN+rVV10 without spin, then relaxed each glass's atoms and volume at 0 K. Springs kept the hot anions from pairing. So fast a quench leaves more disorder than a real glass has, and the composition may really crystallise or unmix.", "cell": "Number 1 of 6. One cell's values scatter about the glass's.", "atoms_in_the_cell": {"Al": 10, "Hf": 7, "O": 65, "Ti": 9, "Zr": 9}, "structure": {"method": "A learned potential's quench, last relaxed in r²SCAN+rVV10 by our DFT code.", "cubic_cell_side_angstrom": 10.56, "positions_angstrom": {"Al": [[8.1, 9.71, 1.78], [9.08, 6.88, 0.8], [10.07, 3.28, 6.01], [10.4, 1.68, 7.98], [10.19, 7.86, 6.06], [1.56, 9.72, 6.98], [4.31, 8.33, 7.13], [6.25, 6.55, 0.66], [0.43, 10.14, 4.52], [8.57, 0.67, 4.76]], "Hf": [[7.59, 9.38, 6.85], [7.16, 7.33, 3.67], [2.79, 0.37, 9.49], [9.5, 2.52, 2.56], [1.35, 5.24, 7.71], [4.33, 4.98, 2.16], [4.12, 3.3, 9.65]], "O": [[5.78, 8.68, 2.75], [6.14, 2.58, 10.32], [9.21, 6.84, 4.29], [5.93, 3.67, 2.9], [4.79, 6.67, 7.38], [1.03, 9.32, 3.04], [4.48, 0.93, 5.47], [0.34, 1.51, 1.31], [9.59, 1.62, 6.38], [4.1, 1.6, 8.35], [1.38, 9.35, 10.38], [0.36, 3.4, 7.62], [8.03, 9.04, 8.86], [9.44, 9.68, 5.43], [1.32, 6.32, 3.81], [6.66, 8.55, 5.19], [9.46, 0.8, 9.22], [4.07, 8.56, 5.41], [8.64, 4.47, 3.11], [7.73, 10.26, 3.39], [9.7, 9.8, 1.01], [3.0, 3.34, 5.7], [0.14, 8.8, 7.59], [5.83, 3.39, 5.68], [2.64, 5.14, 0.93], [5.4, 0.75, 2.4], [7.19, 10.4, 0.4], [0.43, 3.83, 2.2], [2.71, 0.37, 1.07], [3.05, 7.83, 1.66], [1.23, 8.54, 5.43], [5.74, 9.24, 7.69], [10.46, 6.29, 1.7], [6.88, 5.77, 5.01], [10.1, 0.97, 3.77], [8.55, 4.08, 5.87], [7.0, 0.51, 5.8], [8.08, 7.9, 1.84], [4.61, 10.25, 10.1], [7.97, 2.1, 1.32], [7.81, 5.87, 0.17], [5.31, 5.14, 0.03], [1.59, 0.42, 5.65], [7.99, 2.27, 4.1], [8.54, 3.15, 9.35], [2.36, 2.36, 10.07], [5.99, 6.22, 2.35], [6.87, 0.87, 8.47], [1.19, 0.54, 8.19], [2.22, 1.54, 3.33], [2.55, 5.79, 6.21], [3.19, 4.42, 8.27], [10.35, 6.09, 6.68], [3.62, 9.77, 3.37], [10.08, 7.44, 10.1], [3.02, 9.31, 7.88], [7.45, 5.59, 7.9], [5.72, 8.07, 0.04], [1.71, 6.45, 9.18], [3.0, 3.85, 3.19], [0.45, 4.08, 4.75], [3.8, 6.05, 3.93], [5.59, 3.67, 8.11], [8.5, 7.66, 6.66], [4.21, 3.0, 1.19]], "Ti": [[2.83, 1.65, 4.96], [7.14, 3.86, 4.44], [5.97, 2.27, 1.69], [2.28, 4.87, 4.53], [6.28, 9.49, 9.56], [8.3, 5.86, 6.39], [7.87, 1.53, 9.94], [0.9, 10.31, 1.5], [10.21, 5.47, 3.39]], "Zr": [[2.75, 7.99, 3.99], [2.07, 2.7, 1.62], [7.08, 4.43, 9.43], [10.08, 9.3, 9.42], [5.65, 1.75, 7.03], [4.33, 9.46, 1.49], [4.48, 4.91, 6.73], [1.59, 6.82, 0.51], [5.55, 10.05, 4.27]]}}, "density": {"method": "The volume that VASP's r²SCAN+rVV10 gave after the learned potential's quench.", "known_error": "It was 4% from the measured density (root mean square) in 45 oxide glasses and dense films.", "g_per_cm3": 5.37}, "thermal_conductivity": {"method": "Calculated by the harmonic theory of Allen and Feldman, in r²SCAN+rVV10 without spin, by our plane-wave PAW DFT code. That relaxed the cell's atoms again at its volume, to 0.003 eV/Å, and found its force constants by perturbation theory, at 500 eV and Γ. They were interpolated to 4×4×4 wavevectors, with the long-ranged forces of the Born charges. A mode's diffusivity sums its couplings to the others by the heat flux, and we gave that sum's delta function a Gaussian's standard deviation of 1.2 meV, which is four spacings of the lower half of the modes. The modes have Bose–Einstein statistics, and the structure is frozen at every temperature. Anharmonicity, the long free paths of sound waves, any electrons' heat and a film's interfaces are left out.", "known_error": "It usually reads low, and it failed its check on films. For about 55 bulk oxide glasses at room temperature, it gave a median 0.8 of the measured value, and 0.65 to 1.1 for eight in ten. About a quarter of those were measured as diffusivities, which we multiplied by our own heat capacities. For 19 oxide and nitride films the median was 0.8 too, but that range was 0.5 to 1.6, and it predicted the changes between one laboratory's films no better than assuming none. In–Zn and In–Ga–Zn oxides read 0.45 to 0.75, and no oxide of Hf or Zr could be checked. Other temperatures are nearly unchecked, and the cold values can be much lower still, as Si₃N₄'s was at 100 K.", "cautions": ["Some of these results are doubtful; see the notes after them."], "at_300_k_w_per_m_k": 1.03, "along_x_y_and_z_at_300_k_w_per_m_k": [1.02, 1.01, 1.05], "by_temperature_w_per_m_k": {"100 K": 0.452, "150 K": 0.661, "200 K": 0.821, "250 K": 0.939, "300 K": 1.03, "400 K": 1.14, "500 K": 1.2, "600 K": 1.24}, "notes_on_the_results": {"cautions": ["In this cell, some interpolated modes away from Γ are imaginary, and are left out."]}}, "dielectric_response": {"method": "Perturbation theory in r²SCAN+rVV10 by our DFT code, on a shifted 2×2×2 mesh, with the ions' part from the harmonic modes at Γ. One soft mode can dominate that part in a cell.", "known_error": "These weren't themselves checked against measurements. In 356 oxide cells both constants were a median 2% above those of a method in VASP, whose static constant erred by about 25% against measured oxides. That one was 1.6 to 1.8 times too high for five of nine films with much La or Zr, and only 0.4 to 0.6 of the four highest measured constants, those of Nb₂O₅, SrTa₂O₆, LaLuO₃ and a bismuth borate.", "electronic_dielectric_constant": 4.33, "static_dielectric_constant": 19.8, "mean_born_charges_e": {"Al": 3.09, "Hf": 5.04, "O": -2.39, "Ti": 4.81, "Zr": 5.11}}, "run_times": ["r²SCAN+rVV10 relaxation, perturbation theory with a field and Allen–Feldman sums in our DFT code (100 atoms): 526 s on 16 vCPUs (AMD EPYC)."]}